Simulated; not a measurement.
{"formula": "BaCu6Ge2S8", "space_group": "Pbcm", "property": "point defect", "of": {"defect": "interstitial H"}, "method": {"name": "r²SCAN supercell at one k-point, searched from several starting structures in PBEsol, corrected for its size, and set against HSE06's band edges", "program": "VASP 6.6.1, with our DFT code for the band edges and the permittivity, and pydefect 0.10.1 for the correction", "known_error": "Hydrogen's levels were 0.07 eV from measured ones on average in eight semiconductors; formation energies were 0.5 eV off for Schottky and Frenkel pairs, nearly all in halides, and a like calculation of neutral oxygen vacancies was 0.8 eV off."}, "notes": ["Charges from +1 to −1 were calculated, in a supercell of 136 atoms whose images lie 12.2 Å apart. There, at one mean-value k-point, away from Γ, VASP relaxed twelve defect structures with PBEsol, and then, with r²SCAN, the best at each charge that the defect held. A relaxation stops, often at its first step in the second functional, once it is predicted to gain under 4 meV more in the first or 8 meV in the second, and that gain is counted. One that runs out of steps may have up to 50 meV left. The size correction (after Kumagai and Oba) uses a static permittivity of 11.2 to 12.6 by axis.", "H₂ is taken as no richer than at 1000 K and 1 bar, and all else is at 0 K. Steam and hydrogen's other gaseous compounds are counted only as solids at 0 K, so in a crystal that hydrogen reduces easily the true formation energy is higher.", "Only its likeliest places were calculated, so a lower one may have been missed. Only the nearest neighbours are listed, so longer bonds may be left out.", "The remaining notes are on the crystal's structure and ground state.", "r²SCAN puts Cu's and Ag's filled d levels too high, so such a compound's gap is typically 0.6 to 1.1 eV too narrow, and can close."], "caution": "Some of these results are doubtful; see the notes after them.", "structure": {"cell": {"a": 6.109, "b": 11.979, "c": 17.485}, "sites": [["Ba", "4d", 0.0693, 0.2281, 0.25], ["Cu", "8e", 0.0517, 0.0042, 0.6285], ["Cu", "8e", 0.4424, 0.5926, 0.5469], ["Cu", "8e", 0.4924, 0.2059, 0.1247], ["Ge", "4c", 0.0082, 0.25, 0], ["Ge", "4d", 0.4566, 0.9573, 0.25], ["S", "4d", 0.1903, 0.4962, 0.25], ["S", "4d", 0.4219, 0.7716, 0.25], ["S", "8e", 0.2251, 0.63, 0.0556], ["S", "8e", 0.2285, 0.1656, 0.584], ["S", "8e", 0.3128, 0.0269, 0.1404]], "relaxed_in": "r²SCAN", "starting_structure": "a calculated one from the Materials Project"}, "values": {"host_band_gap_eV": 2.09, "stable_charges": [1, -1], "transition_levels": [{"charges": "+1/-1", "above_valence_band_eV": 1.21, "below_conduction_band_eV": 0.88}], "formation_energy_with_fermi_level_at_valence_band_top_eV": {"+1": 0.78, "0": 2.49, "-1": 3.2}, "formation_energy_with_fermi_level_in_mid_gap_eV": 1.82, "growth_for_these_energies": {"favours_the_defect": "most", "chemical_potentials_from_elements_at_0_K_eV": {"H": -0.71}, "in_equilibrium_with": ["H₂ gas at 1000 K and 1 bar"]}}, "ground_state": {"method": "r²SCAN", "program": "our DFT code", "energy_above_hull_meV_per_atom": 24, "magnetic_order": "none"}, "notes_on_the_results": {"notes": ["Aligned by the mean electrostatic potential, HSE06's valence-band top lies 0.71 eV below r²SCAN's, and its conduction-band bottom 0.17 eV above r²SCAN's, whose gap is 1.21 eV with the supercell's settings. Unless it is said below, a deep level stays put while those edges move, so its depth changes by that edge's shift.", "The level (+1/−1) takes more than one electron at once (negative U), and there the charge 0 lies 0.50 eV higher.", "At a charge of +1, it has 1 S at 1.40 Å, and 2 Cu atoms have moved 0.7 Å away from it. At a charge of −1, it has 1 Ge at 1.56 Å.", "The following capture's numbers are only for information, and aren't settled, since its level may in truth be shallow. At a charge of 0 the defect can capture an electron from the conduction-band bottom, which frees 1.38 eV. The atoms then rearrange, by 12.5 amu^½ Å in mass-weighted distance, and give 1.35 eV to phonons, so the emission peaks at 0.02 eV. An atom moves by 1.5 Å or more, so that distance is too long if a like site lies nearer. By the forces that set off that motion, the phonons' mean energy is 13 meV, and so the Huang–Rhys factor is 102. That makes the band 0.32 eV wide at half its height in the cold, and 0.63 eV at 300 K. The two states' parabolas cross 0.00 eV up, which is the classical barrier to capture without light. Any error in HSE06's gap passes into these energies. This capture is at the level (0/−1), 0.71 eV above the valence-band top and 1.38 eV below the conduction-band bottom. That isn't among the levels above, since the state at a charge of 0 misses being stable by 0.50 eV where it comes nearest. In that state, with one unpaired electron and 60% of the atoms' spin on one Ge and two S, it has 1 S at 1.40 Å, and 2 Cu atoms have moved 0.7 to 0.8 Å away from it.", "These further numbers aren't settled. At a charge of 0 the search for a trapped electron found one that is bound by 0.46 eV, but only 20% of it lies on its leading atom. The distortion that traps the electron costs 0.53 eV, so that its light would peak at 1.10 eV."]}, "run_times": {"this_property": ["Our DFT code, r²SCAN single point (68 atoms, 8 k-points): 21 s on 16 vCPUs (AMD EPYC).", "Our DFT code, HSE06 single point with band energies (68 atoms, 4 k-points, bands at 3 k-points): 11 min on 32 vCPUs (AMD EPYC).", "Our DFT code, r²SCAN single point with band energies (68 atoms, 20 k-points, bands at 4 k-points): 33 s on 16 vCPUs (AMD EPYC).", "Our DFT code, r²SCAN DFPT Γ-point phonons, permittivity and Born charges with their ground state (68 atoms, 24 k-points, further k-points of its own for the field's response): 22 min on 16 vCPUs (AMD EPYC).", "pydefect, finite-size charge corrections, 18 runs: 2 to 5 s each on 4 vCPUs (Intel Xeon), summing to 45 s.", "Its runs, timed or not, include those on the perfect crystal, and any on an element, but not those behind its hull of competing phases."]}}